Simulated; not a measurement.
{"formula": "Fr2NaNiF6", "space_group": "I4/mmm", "property": "effective masses", "method": {"name": "r²SCAN+U without spin–orbit coupling or phonons, as the bare bands' conductivity masses, averaged over each edge's carriers at 300 K", "program": "The DFT code and BoltzTraP2 26.3.1"}, "notes": ["A carrier's mass is the harmonic mean over directions.", "The distance to the next band is the least at one k-point, among the states within 0.1 eV of the edge.", "A density-of-states mass is that of one band with both spins which would hold as many carriers.", "Spin–orbit coupling on its heavy atoms can change the masses markedly.", "The moments are held in their order, which a real crystal may have lost at 300 K. Another order, even of nearly the same energy, can halve or double a heavy mass.", "Values are capped at 50 mₑ. A heavier mass is only rough, and the interpolation's noise can make it far too light.", "These masses can depend strongly on the U, and with the same U two codes differed by a quarter in one of our tests. Real carriers in such a crystal may hop as small polarons, which are left out.", "Coordinates of k are in the reciprocal axes of the conventional cell.", "The remaining notes are on the crystal's structure and ground state.", "Nearly all the compounds of Fr from which the hull is built are copies of like elements' compounds, so a missing competing phase is likelier than usual.", "In our tests on five chlorides and bromides, the gap in r²SCAN with a U was up to 1.5 eV too narrow. We have tested no fluoride, whose gap may be several eV too narrow.", "With spin–orbit coupling a gap in r²SCAN+U is usually too narrow, so it needn't be nearer the real one than the gap without.", "r²SCAN+U can choose the wrong magnetic order, or give one to a crystal that really has none.", "With a U, an order of the d orbitals can distort a crystal far more than it really does."], "caution": "Some of these results are doubtful; see the notes after them.", "values": {"electron_mass_mₑ": 9.8, "electron_masses_by_direction_mₑ": {"in the ab plane": 6.6, "along c": "over 50"}, "electron_density_of_states_mass_mₑ": 7.8, "effective_density_of_conduction_states_at_300_K_per_cm3": 5.4e+20, "conduction_bottom_at": "zone-boundary point k = (0.5, 0.5, 0.5)", "distance_to_the_next_conduction_band_of_its_spin_eV": "over 5", "distance_to_the_conduction_bottom_of_the_other_spin_eV": 1.53, "hole_mass_mₑ": 11, "hole_masses_by_direction_mₑ": {"in the ab plane": 16, "along c": 7.1}, "hole_density_of_states_mass_mₑ": 7.1, "effective_density_of_valence_states_at_300_K_per_cm3": 4.8e+20, "valence_top_at": "Γ", "distance_to_the_next_valence_band_of_its_spin_eV": 0.31, "distance_to_the_valence_top_of_the_other_spin_eV": 0.23}, "structure": {"cell": {"a": 6.263, "c": 8.736}, "sites": [["Fr", "4d", 0, 0.5, 0.25], ["Na", "2a", 0, 0, 0], ["Ni", "2b", 0, 0, 0.5], ["F", "4e", 0, 0, 0.2647], ["F", "8h", 0.2929, 0.2929, 0]], "relaxed_in": "r²SCAN+U (U = 2.4 eV on Ni)", "starting_structure": "a guess, made by putting other elements into another crystal's structure, with its cell estimated from like compounds, by learned potentials and a fit to DFT's volumes"}, "ground_state": {"method": "r²SCAN+U", "program": "dft", "energy_above_hull_meV_per_atom": 21, "magnetic_order": "ferromagnetic", "kind_of_order_is_decided_in_this_method": false}, "notes_on_the_results": {"notes": ["Electrons, whose edge lies at the zone-boundary point k = (0.5, 0.5, 0.5): 6.56 mₑ in the ab plane and 730 along c, with a harmonic mean of 9.79. Their density-of-states mass, that of one band with both spins which would hold as many carriers as all their valleys do, is 7.77 mₑ. At the edge's own wavevector, the next band of its spin lies 7.50 eV higher. Among the states within 0.1 eV of the edge, that vertical distance falls to about 5.86 eV. The other spin's edge lies about 1.53 eV higher.", "The gap of these bands, 1.27 eV, is well under HSE06's, 3.13, but HSE06 can overstate the gaps of such compounds, so either may be the nearer.", "The remaining notes are on the crystal's structure and ground state.", "The crystal's relaxation began in space group Fm-3m with 10 atoms in the primitive cell, and didn't keep that symmetry.", "The magnetic order is undecided, since the lowest states are too close to rank with confidence.", "The gap depends on the order: in r²SCAN+U and on the same k-points, another state, with opposed spins and no net moment, has a gap that is 0.08 eV wider."], "on_the_method": {"known_error": "We have no test on magnets or on bands as narrow as its electrons' and holes', whose masses depend strongly on the functional and the U, and whose real carriers often hop as small polarons."}}, "run_times": {"this_property": ["r²SCAN+U single point with band energies, 4 runs (10 atoms, 6×6×6 k-mesh, spin-polarised): from 9 s (bands at 40 k-points) to 48 s (bands at 320 k-points) on 16 vCPUs, summing to 2.0 min.", "BoltzTraP2, band interpolation and Boltzmann transport (10 atoms, 8 bands, 193 irreducible k-points): 10 s on 4 vCPUs (AMD EPYC).", "Together these used 33 vCPU-minutes."]}}